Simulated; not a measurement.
{"formula": "V2CoPt6", "space_group": "Fmmm", "property": "relaxed structure and formation energy", "method": {"name": "r²SCAN", "program": "our DFT code", "known_error": "On magnetic metals in our tests, it missed measured formation enthalpies by 0.08 eV per atom and volumes by 2% on average. Its competing phases and elements may have used any of our builds. Put on one zero, their energies agreed within 0.13 meV per atom in nine of ten, but about one magnetic run in fifty ended in another state."}, "notes": ["A learned potential took the relaxation's first steps, and DFT finished it. No distortion of lower symmetry was looked for, except any that an order of spins or orbitals brings, so the crystal may be unstable against one.", "The values with spin–orbit coupling rest on a further run, with no atom moved and the spins started along c. All the others leave it out. In our tests on six compounds, our DFT code and VASP differed by 0.01 eV per atom on average in the coupling's effect on the formation energy.", "The hull is built from a list of measured and predicted phases of these elements, in the same method. Most of those were relaxed by a learned potential and then loosely by DFT, which in a few left the potential's cell as it was.", "In our tests the cohesive energies of 22 transition metals missed by 0.4 eV per atom on average, and a compound carries its elements' errors in proportion.", "The states at the Fermi level are averaged over about 0.1 eV.", "A label such as Pt1 counts that element's sites, in the structure's order.", "The formation energy is relative to bcc V, ferromagnetic fcc Co (lower in r²SCAN than its usual form) and fcc Pt.", "Our list of phases has no other structure of this formula, so none was compared.", "r²SCAN puts the magnetic metals Cr, Fe and Co too low in energy beside many of their compounds, so one that has been made can seem unstable, most of all where that element is among its competing phases. In our tests, the formation energies of CoSb, Co₂P, Zr₂Co, HfCo₂, FeGe, FeSi and Cr₃Si lay about 0.1 to 0.2 eV per atom above measured ones, but those of Pt's alloys with Cr or Fe (CrPt₃, FePt, FePt₃ and Fe₃Pt) lay about as far below.", "r²SCAN can give a metal moments that are too large, or that the real one lacks, and can choose the wrong order."], "structure": {"cell": {"a": 3.866, "b": 11.538, "c": 11.613}, "sites": [["V", "8i", 0, 0, 0.3388], ["Co", "4a", 0, 0, 0], ["Pt", "8h", 0, 0.3416, 0], ["Pt", "16m", 0, 0.1547, 0.1674]], "relaxed_in": "r²SCAN", "before_relaxation": {"source": "a calculated one from the Alexandria database", "space_group": "Fmmm", "cell": {"a": 3.876, "b": 11.553, "c": 11.667}, "sites": [["V", "8i", 0, 0, 0.3442], ["Co", "4a", 0, 0, 0], ["Pt", "8h", 0, 0.3409, 0], ["Pt", "16m", 0, 0.1523, 0.1681]]}}, "values": {"formation_energy_eV_per_atom": -0.47, "energy_above_hull_meV_per_atom": 4, "cohesive_energy_eV_per_atom": 5.82, "band_gap_eV": 0.0, "states_at_fermi_level_per_eV_per_atom": 0.67, "unenhanced_sommerfeld_coefficient_mJ_per_K2_per_mol_of_atoms": 1.57, "density_g_per_cm3": 17.07, "volume_Å3_per_atom": 14.39, "magnetic_order": "antiferromagnetic", "kind_of_order_is_decided_in_this_method": true, "net_moment_μB_per_formula_unit": 0.0, "formation_energy_with_spin_orbit_eV_per_atom": -0.453, "band_gap_with_spin_orbit_eV": 0.0, "states_at_fermi_level_with_spin_orbit_per_eV_per_atom": 0.68, "dimensions_of_bonding": 3, "is_polar": false, "nearest_neighbours_Å": {"V–Pt": 2.62, "Co–Pt": 2.64}, "neighbours": {"V": "8 Pt (2 at 2.62, 4 at 2.63 and 2 at 2.67 Å), 2 Co at 2.69 Å and 2 V at 2.83 Å [cuboctahedron]", "Co": "8 Pt (4 at 2.64 and 4 at 2.66 Å) and 4 V at 2.69 Å [cuboctahedron]", "Pt1": "2 V at 2.62 Å, 2 Co at 2.66 Å and 8 Pt (4 at 2.74, 2 at 2.86 and 2 at 2.90 Å) [cuboctahedron]", "Pt2": "3 V (2 at 2.63 and 1 at 2.67 Å), 1 Co at 2.64 Å and 8 Pt at 2.72 to 2.93 Å [cuboctahedron]"}, "shortest_distances_of_other_pairs_Å": {"Co–Co": 3.87}, "lowest_mixture_of_other_formulas": [{"formula": "VPt3", "space_group": "Pm-3m", "share_of_atoms": 0.741, "formation_energy_eV_per_atom": -0.524, "structure_is_from": "the Materials Project"}, {"formula": "Co3Pt", "space_group": "P6_3/mmc", "share_of_atoms": 0.148, "formation_energy_eV_per_atom": -0.117, "structure_is_from": "the Materials Project"}, {"formula": "VPt2", "space_group": "Immm", "share_of_atoms": 0.111, "formation_energy_eV_per_atom": -0.615, "structure_is_from": "the Materials Project"}], "energy_above_that_mixture_meV_per_atom": 4}, "run_times": {"relaxation_and_ground_state": ["The learned potential PET-OMat, first guess at the structure, which DFT may not use (9 atoms): 8 s on 4 vCPUs (AMD EPYC).", "Our DFT code, r²SCAN single point, 7 runs (9 atoms): from 7 s (81 k-points, spin-polarised) to 49 s (375 k-points, spin-polarised, light settings) on 4 vCPUs (AMD EPYC), summing to 2.6 min.", "Our DFT code, r²SCAN single point, 13 runs (spin-polarised): from 15 s (18 atoms, 160 k-points, light settings) to 41 s (18 atoms, 180 k-points, light settings) on 16 vCPUs (AMD EPYC), summing to 5.2 min.", "Our DFT code, r²SCAN relaxation, 10 runs (spin-polarised): from 16 s (9 atoms, 648 k-points, 4 steps) to 45 s (18 atoms, 324 k-points, 5 steps) on 16 vCPUs (AMD EPYC), summing to 4.4 min.", "Our DFT code, r²SCAN single point with band energies (18 atoms, 324 k-points, bands at 147 k-points, spin-polarised): 56 s on 16 vCPUs (AMD EPYC).", "Our DFT code, r²SCAN single point with density of states (18 atoms, 96 k-points, 768-point k-mesh for the density of states, spin-polarised): 36 s on 16 vCPUs (AMD EPYC).", "Our DFT code, r²SCAN+SOC single point with density of states (18 atoms, 96 k-points, 768-point k-mesh for the density of states): 2.4 min on 16 vCPUs (AMD EPYC).", "Together these used 3.8 vCPU-hours."]}}